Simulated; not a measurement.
{"formula": "C3H4AgN3", "space_group": "Pna2_1", "property": "second-order optical susceptibility", "method": {"name": "r²SCAN perturbation theory to third order, for the electrons at low frequency with the ions held, on the structure from r²SCAN+rVV10", "program": "The DFT code, with our own scripts for the figures over directions", "known_error": "In our tests on 17 crystals with gaps over 1.5 eV in r²SCAN, a main entry was typically 15% from the one measured with infrared light and at worst 3 times it, in NaNO₂, and small entries were far rougher."}, "notes": ["The response has local fields but no excitons, and keeps r²SCAN's own gap, which is about 4.0 eV on its k-mesh, though a mesh can miss the band edges.", "d is half of χ⁽²⁾, in Voigt's notation with x, y and z along a, b and c. Symmetry, and Kleinman's at low frequency, gives the entries that aren't listed, and all change sign in the inverted crystal.", "A powder's d is Kurtz and Perry's root mean square over orientations, which ignores phase matching. The largest d is a size, without its sign.", "Miller's ratio is the powder's d over the cube of the mean linear susceptibility.", "The groups that contain hydrogen are held in one orientation here. In a real crystal such groups often turn or are disordered, which can average their share of the effect away.", "The remaining notes are on the crystal's structure and ground state.", "The gap in r²SCAN+rVV10 is typically 20 to 30% too narrow, by our tests."], "structure": {"cell": {"a": 11.099, "b": 11.024, "c": 3.505}, "sites": [["Ag", "4a", 0.1149, 0.0998, 0], ["C", "4a", 0.0702, 0.6379, 0.345], ["C", "4a", 0.1316, 0.7443, 0.5128], ["C", "4a", 0.236, 0.3598, 0.2431], ["N", "4a", 0.0765, 0.8478, 0.5953], ["N", "4a", 0.1627, 0.9233, 0.7435], ["N", "4a", 0.25, 0.7473, 0.6023], ["H", "4a", 0.014, 0.3334, 0.7122], ["H", "4a", 0.0494, 0.5699, 0.5627], ["H", "4a", 0.1284, 0.5954, 0.1331], ["H", "4a", 0.1518, 0.3954, 0.347]], "relaxed_in": "r²SCAN+rVV10", "starting_structure": "a measured one from the Crystallography Open Database"}, "values": {"powder_d_pm_per_V": 0.84, "largest_d_with_pump_and_harmonic_polarised_alike_pm_per_V": 1.34, "light_polarised_for_that_d": "at θ = 56° from z and φ = 0° from x", "d_pm_per_V": {"d31": -1.2, "d32": 0.7, "d33": 0.19}, "refractive_indices_for_light_polarised": {"along a": 1.826, "along b": 1.854, "along c": 1.648}, "miller_ratio_pm_per_V": 0.082}, "ground_state": {"method": "r²SCAN+rVV10", "program": "dft", "energy_above_hull_meV_per_atom": 216, "magnetic_order": "none"}, "notes_on_the_results": {"notes": ["The remaining notes are on the crystal's structure and ground state.", "Its volume ends 8% smaller and its cell's c ends 8% shorter than in the measured structure from which it began."]}, "run_times": {"this_property": ["r²SCAN DFPT Raman tensors and χ⁽²⁾ with their ground state (44 atoms, 6 k-points, 28-point k-mesh for the density and further k-points of its own for the field's response): 68 s on 16 vCPUs (AMD EPYC)."]}}